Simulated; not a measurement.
{"formula": "TlCdPS4", "space_group": "P2_1/m", "property": "orbital make-up of the electronic states", "method": {"name": "r²SCAN+rVV10, with Löwdin's projections of the states", "program": "our DFT code", "known_error": "In our tests on 61 crystals, our DFT code and VASP agreed within 0.05 eV on a centre and 1 point on a share nine times in ten, but another choice of orbitals often changes a share by 10 to 60% of itself, and typically moves a centre by 0.1 eV, or by 0.3 for an early metal's d and 0.7 for a metal's p."}, "notes": ["Our DFT code projects the states on free atoms' orbitals, made orthogonal by Löwdin's method, and our own script averages over energy, so counts and shares are approximate.", "A shell's centre is the mean energy of the middle 80% of its filled states, over all its element's atoms, and its marks are the means around their 10% and 90% points. Its count includes its share of the bonds, so a formally empty shell has one too.", "In our tests against measurement (in arXiv:1505.05245 and arXiv:2007.11150), r²SCAN put the d states of Zn and Cd 1.6 to 3.2 eV too high.", "Energies are from the valence-band top, and states are counted down to −17 eV. A shell may have gaps between its marks, so its centre is a mean and needn't be a level. Weight in a distant band can pull a mark far out, and the centre too.", "The shares of the highest filled and the lowest empty state are means over any states that are degenerate with them. Those within 0.3 eV can differ, since a flatter band nearby can outweigh that state.", "These states are calculated without spin–orbit coupling, which would split Tl 6p.", "The remaining notes are on the crystal's structure and ground state.", "The gap in r²SCAN+rVV10 is typically 20 to 30% too narrow, by our tests."], "caution": "Some of these results are doubtful; see the notes after them.", "values": {"filled_shells": {"Tl 6s": {"electrons_per_atom": 1.9, "centre_eV": -3.93, "lower_mark_eV": -5.8, "upper_mark_eV": -0.9}, "Tl 6p": {"electrons_per_atom": 0.9, "centre_eV": null, "lower_mark_eV": null, "upper_mark_eV": -0.9}, "Cd 4d": {"electrons_per_atom": 10.0, "centre_eV": -7.83, "lower_mark_eV": -8.1, "upper_mark_eV": -7.5}, "P 3p": {"electrons_per_atom": 2.8, "centre_eV": null, "lower_mark_eV": null, "upper_mark_eV": -4.0}, "S 3p": {"electrons_per_atom": 4.7, "centre_eV": -2.33, "lower_mark_eV": -6.0, "upper_mark_eV": -0.4}}, "shares_within_0.3_eV_of_the_valence_band_top_percent": {"S 3p": 92, "Tl 6s": 4, "Cd 4d": 1, "Tl 6p": 1, "the rest": 2}, "shares_within_0.3_eV_of_the_conduction_band_bottom_percent": {"Tl 6p": 32, "S 3p": 20, "P 3p": 4, "the rest": 44}, "shares_of_the_highest_filled_state_percent": {"S 3p": 76, "Tl 6s": 18, "Tl 6p": 2, "Cd 4d": 1, "the rest": 3}, "shares_of_the_lowest_empty_state_percent": {"Tl 6p": 28, "S 3p": 17, "P 3p": 4, "the rest": 50}}, "structure": {"cell": {"a": 6.204, "b": 6.642, "c": 8.318, "beta": 107.43}, "sites": [["Tl", "2e", 0.2476, 0.25, 0.0667], ["Cd", "2e", 0.2342, 0.25, 0.5492], ["P", "2e", 0.7898, 0.25, 0.6777], ["S", "2e", 0.5823, 0.25, 0.4357], ["S", "2e", 0.6073, 0.25, 0.8427], ["S", "4f", 0.0077, 0.007, 0.7152]], "relaxed_in": "r²SCAN+rVV10", "starting_structure": "a calculated one from the Alexandria database"}, "ground_state": {"method": "r²SCAN+rVV10", "program": "our DFT code", "energy_above_hull_meV_per_atom": 17, "magnetic_order": "none"}, "notes_on_the_results": {"notes": ["Part of Tl 6p lies far down, among the s bands, which pull its lower mark down to −13.8 eV, and can pull its centre too, which comes out at −4.74 eV, so neither is given as a value.", "Part of P 3p lies far down, among the s bands, which pull its lower mark down to −13.0 eV, and can pull its centre too, which comes out at −7.74 eV, so neither is given as a value.", "The rest of the states lies in shells that aren't named, such as most elements' outer s, or in no orbital, as between the atoms. At the conduction-band bottom it is so large that the named shells are a poor description. Most metals' empty p shells aren't projected on, so their neighbours' counts and shares take in part of that weight.", "The remaining notes are on the crystal's structure and ground state.", "The crystal's relaxation moved far from the starting structure."]}, "run_times": {"this_property": ["Our DFT code, r²SCAN+rVV10 single point with density of states (14 atoms, 80 k-points, 630-point k-mesh for the density of states): 65 s on 16 vCPUs (Intel Xeon)."]}}